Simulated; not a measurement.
{"formula": "Au5Bi4", "space_group": "I4/mmm", "property": "Mössbauer parameters", "of": {"nucleus": "197Au"}, "method": {"name": "r²SCAN", "program": "dft", "known_error": "Those of linear gold(I) were 11 to 38% too small, and those of square-planar gold(III) up to 1.9 mm/s off, most of all where the measured one is near zero."}, "notes": ["Spin–orbit coupling is left out, which can move the gradients at and beside Au and Bi. In our tests it moved some heavy elements' by next to nothing, and Bi's in Bi₂Se₃ by over half."], "structure": {"cell": {"a": 9.798, "c": 4.423}, "sites": [["Au", "2a", 0, 0, 0], ["Au", "8h", 0.331, 0.331, 0], ["Bi", "8i", 0.2921, 0, 0]], "relaxed_in": "r²SCAN", "starting_structure": "a calculated one from the Alexandria database"}, "values": {"sites": {"Au1": {"isomer_shift_mm_per_s": null, "quadrupole_splitting_mm_per_s": 0.63, "Vzz_1e21_V_per_m2": 5.97, "asymmetry": 0, "Vzz_axis": "along c"}, "Au2": {"isomer_shift_mm_per_s": null, "quadrupole_splitting_mm_per_s": -0.38, "Vzz_1e21_V_per_m2": -3.56, "asymmetry": 0.17, "Vzz_axis": "along c"}}}, "ground_state": {"method": "r²SCAN", "program": "dft", "energy_above_hull_meV_per_atom": 108, "magnetic_order": "none"}, "notes_on_the_results": {"notes": ["The parameters are for atoms at rest. Velocities are for the γ ray of 77.3 keV. The splitting has the sign of eQVzz, for the ground level's tabulated quadrupole moment Q of +547 mb (Stone, IAEA, INDC(NDS)-0833, 2021). A site's number counts its element's sites in the structure's order.", "At Au1 the isomer shift comes out as +0.66 mm/s.", "At Au2 the isomer shift comes out as +0.91 mm/s.", "By Löwdin's projections in the DFT code, Au1's d orbitals hold 9.70 electrons, and dxy + dx²−y² − (dxz + dyz)/2 − dz² is −0.14, with z along the axis of Vzz; Au2's d orbitals hold 9.74 electrons, and dxy + dx²−y² − (dxz + dyz)/2 − dz² is +0.03, with z along the axis of Vzz. These counts move charge from anions to cations, so they compare only between sites with like neighbours, and to about 0.03 electron. A positive imbalance makes Vzz more positive, but uneven p orbitals, which aren't counted, often outweigh it.", "The isomer shift is against a source in Pt, from the density at the nucleus by a straight line that is fitted to the measured shifts of 12 sites. It misses those by nearly a fifth of their range, so the shift isn't given as a value.", "The remaining notes are on the crystal's structure and ground state.", "Spin–orbit coupling takes the ground state's density of states at the Fermi level from 0.32 to 0.39 per eV per atom."]}, "run_times": {"this_property": ["r²SCAN single point with electric field gradients (9 atoms, 2,187 k-points): 1.8 min on 4 vCPUs (Intel Xeon).", "r²SCAN single point with electric field gradients on a coarser k-mesh as a check (9 atoms, 1,029 k-points): 41 s on 4 vCPUs (Intel Xeon).", "r²SCAN single point (9 atoms, 648 k-points): 54 s on 4 vCPUs (Intel Xeon).", "Together these used 14 vCPU-minutes."]}}